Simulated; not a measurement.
{"series": "Rh(Me-amd)(CO)2* → Rh(CO)2* + Me-amd* (Me-amd is N,N'-dimethylacetamidinate, C4H9N2) on Rh(111)", "what_changes": "the layer that covers the face", "about": "These values are gathered from the members' own records, and the series may have further members that aren't given here. A pair of members is compared in the methods that have both. The methods disagree on it if two put it in opposite orders, each by more than any stated margin, and it's otherwise too close to tell if one is within that margin. Signs are counted likewise. A percentage is null where the mean size is within the margin. Agreement between methods doesn't show that they're right.", "quantities": [{"quantity": "the top above the free molecule, in eV", "methods_and_checks": ["Plane-wave PAW DFT. rev-vdW-DF2 made the structures and vibrations, from starts that learned potentials proposed, and r²SCAN+rVV10, optB88-vdW and RPBE are single points on those structures. optB88-vdW is close kin to rev-vdW-DF2, so their agreement shows little. RPBE has no dispersion, so it binds large fragments too weakly, to the slab and to each other. A star marks what is adsorbed. Energies are electronic, with no zero-point energy unless they say so. PET-MAD ran with D3 dispersion. A covered cell keeps its whole layer, and no barrier to getting through that is counted. Against 15 barriers of small molecules on Ru, Rh, Ir and NiAl, derived from measurements (three are those of functionals that match molecular beams, one of them RPBE), the mean absolute error was 0.41 eV (46% of the mean size) in rev-vdW-DF2, 0.50 (55%) in r²SCAN+rVV10, 0.35 (39%) in optB88-vdW and 0.16 (18%) in RPBE. On average rev-vdW-DF2 put the 7 from the gas 0.56 eV (77%) too low, the 5 splittings on the surface 0.29 eV (31%) too low and the 3 recombinations 0.28 eV (22%) too high. In rev-vdW-DF2, 29 differences between them of over 0.2 eV (0.87 on average) were 58% off, and 86% had the right sign. So rev-vdW-DF2 missed our pass mark (0.2 eV and 25%, with differences under 50% off and 85% right in sign). RPBE met it. Trends between faces are barely tested. No measured case had a halogen, a precursor or a large ligand, or was on Mo or a silicide. That check is of clean faces. Among spectators only two values were checked, water's binding among O on Ru and CO's barrier to burning among O on Rh (with 0.44 of a layer, against the measured 0.5), and the mean absolute error was 0.18 eV (20% of the mean size) in rev-vdW-DF2, 0.33 (37%) in r²SCAN+rVV10, 0.18 (21%) in optB88-vdW and 0.27 (30%) in RPBE. These are too few for a pass."], "members": [{"member": "none", "rev-vdW-DF2": -3.29, "r²SCAN+rVV10": -3.93, "optB88-vdW": -3.25, "RPBE": -0.59}, {"member": "Me-amd*, 3 in the cell, or 1.9 a nm² (Me-amd is N,N'-dimethylacetamidinate, C4H9N2)", "note": "The saddle's mode hardly changes the reacting Rh–N distance, so it's mainly another motion, such as a turn, a slide or an approach to the slab. Its own record lists doubts.", "rev-vdW-DF2": -3.26, "r²SCAN+rVV10": -3.89, "optB88-vdW": -3.38, "RPBE": 0.01}, {"member": "C2H5*, 8 in the cell, or 5.1 a nm²", "note": "On the lowest proposed path DFT found no saddle, and its products relaxed straight back to the reactants. The path may rise further, so the barrier is a lower bound for it. Its own record lists doubts.", "rev-vdW-DF2": -0.25, "r²SCAN+rVV10": -0.9, "optB88-vdW": -0.16, "RPBE": 3.82}, {"member": "NH*, 9 in the cell, or 5.7 a nm²", "note": "Its own record lists doubts.", "rev-vdW-DF2": -1.86, "r²SCAN+rVV10": -2.48, "optB88-vdW": -1.94, "RPBE": 0.8}, {"member": "CO*, 12 in the cell, or 7.6 a nm²", "note": "Its own record lists doubts.", "rev-vdW-DF2": -2.21, "r²SCAN+rVV10": -2.9, "optB88-vdW": -2.29, "RPBE": 1.49}, {"member": "H*, 16 in the cell, or 10.2 a nm²", "note": "The reactants are still whole on both sides of this saddle, so it only changes how they're bound. Its own record lists doubts.", "rev-vdW-DF2": -2.93, "r²SCAN+rVV10": -3.61, "optB88-vdW": -2.89, "RPBE": -0.11}, {"member": "O*, 16 in the cell, or 10.2 a nm²", "note": "Its own record lists doubts.", "rev-vdW-DF2": -0.77, "r²SCAN+rVV10": -1.54, "optB88-vdW": -0.91, "RPBE": 2.16}, {"member": "Si*, 16 in the cell, or 10.2 a nm²", "note": "Its own record lists doubts.", "rev-vdW-DF2": -3.37, "r²SCAN+rVV10": -4.02, "optB88-vdW": -3.4, "RPBE": -1.68}, {"member": "Al*, 18 in the cell, or 11.4 a nm²", "note": "On the lowest proposed path DFT found no saddle, and its start relaxed straight to the products. Its own record lists doubts. ", "rev-vdW-DF2": -3.75, "r²SCAN+rVV10": -4.37, "optB88-vdW": -3.87, "RPBE": -2.16}, {"member": "Zn*, 25 in the cell, or 15.9 a nm²", "note": "The saddle's mode hardly changes the reacting Rh–N distance, so it's mainly another motion, such as a turn, a slide or an approach to the slab. Its own record lists doubts.", "rev-vdW-DF2": -1.12, "r²SCAN+rVV10": -1.57, "optB88-vdW": -1.26, "RPBE": 0.72}, {"member": "B*, 37 in the cell, or 23.5 a nm²", "note": "The reactants are still whole on both sides of this saddle, so it only changes how they're bound. Its own record lists doubts. ", "rev-vdW-DF2": -2.31, "r²SCAN+rVV10": -2.43, "optB88-vdW": -2.18, "RPBE": 0.01}], "agreement": {"margin": 0.05, "all methods but RPBE": {"on_each_member's_sign": {"agree": 11, "disagree": 0}, "on_each_pair's_order": {"agree": 50, "disagree": 1, "too_close_to_tell": 4}}, "all methods": {"on_each_member's_sign": {"agree": 4, "disagree": 5, "too_close_to_tell": 2}, "on_each_pair's_order": {"agree": 45, "disagree": 6, "too_close_to_tell": 4}}, "r²SCAN+rVV10 against rev-vdW-DF2": {"on_each_member's_sign": {"agree": 11, "disagree": 0}, "on_each_pair's_order": {"agree": 51, "disagree": 1, "too_close_to_tell": 3}, "mean_difference": -0.593, "mean_absolute_difference_as_percent_of_the_mean_size": 26.0, "mean_absolute_difference_in_changes_between_members_as_percent_of_their_mean_size": 11.8}, "optB88-vdW against rev-vdW-DF2": {"on_each_member's_sign": {"agree": 11, "disagree": 0}, "on_each_pair's_order": {"agree": 52, "disagree": 1, "too_close_to_tell": 2}, "mean_difference": -0.0373, "mean_absolute_difference_as_percent_of_the_mean_size": 4.0, "mean_absolute_difference_in_changes_between_members_as_percent_of_their_mean_size": 8.2}, "RPBE against rev-vdW-DF2": {"on_each_member's_sign": {"agree": 4, "disagree": 5, "too_close_to_tell": 2}, "on_each_pair's_order": {"agree": 49, "disagree": 4, "too_close_to_tell": 2}, "mean_difference": 2.69, "mean_absolute_difference_as_percent_of_the_mean_size": 117.8, "mean_absolute_difference_in_changes_between_members_as_percent_of_their_mean_size": 68.8}}}]}